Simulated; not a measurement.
{"formula": "Mn4Ni15Zn", "space_group": "P4/mmm", "property": "Bader charges", "method": {"name": "r²SCAN, with Bader's analysis of the density", "program": "our DFT code", "known_error": "In our tests on over 100 crystals, our DFT code's and VASP's mean charges of an element differed by 0.01 e in the median, and by about 0.3 e at most, in perchlorates, where our DFT code's match a calculation with all the electrons."}, "notes": ["Sites are numbered by element in the order of the structure's list, and are given only where an element's atoms differ by 0.05 e or more.", "A Bader charge is not an oxidation state: in a salt it's usually smaller, and in an alloy it also counts how the atoms share the space.", "Our own script averages the atoms' charges, and gives any maximum of the density on a bond between two like atoms of a non-metal or metalloid to those atoms.", "Electrons between the atoms, as in an electride, count as an atom's unless the density has a maximum there.", "The remaining notes are on the crystal's structure and ground state.", "r²SCAN can give a metal moments that are too large, or that the real one lacks, and can choose the wrong order."], "values": {"mean_charges_e": {"Mn": 0.68, "Ni": -0.2, "Zn": 0.31}, "charges_of_unlike_sites_e": {"Ni1": -0.11, "Ni2": -0.23, "Ni3": -0.22, "Ni4": -0.23, "Ni5": -0.17, "Ni6": -0.22}, "mean_basin_volumes_Å3": {"Mn": 10.0, "Ni": 11.5, "Zn": 10.4}}, "structure": {"cell": {"a": 3.545, "c": 17.709}, "sites": [["Mn", "2g", 0, 0, 0.1989], ["Mn", "2g", 0, 0, 0.3998], ["Ni", "1c", 0.5, 0.5, 0], ["Ni", "2e", 0, 0.5, 0.5], ["Ni", "2h", 0.5, 0.5, 0.199], ["Ni", "2h", 0.5, 0.5, 0.3995], ["Ni", "4i", 0, 0.5, 0.0991], ["Ni", "4i", 0, 0.5, 0.2993], ["Zn", "1a", 0, 0, 0]], "relaxed_in": "r²SCAN", "starting_structure": "a calculated one from the Alexandria database"}, "ground_state": {"method": "r²SCAN", "program": "our DFT code", "energy_above_hull_meV_per_atom": 5, "magnetic_order": "ferromagnetic"}, "run_times": {"this_property": ["Our DFT code, r²SCAN single point with Bader charges (20 atoms, 968 k-points, spin-polarised): 2.1 min on 16 vCPUs (AMD EPYC)."]}}